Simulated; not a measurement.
{"formula": "Sr2CrOsO6", "space_group": "R-3", "property": "effective masses", "method": {"name": "r²SCAN+U without spin–orbit coupling or phonons, as the bare bands' conductivity masses, averaged over each edge's carriers at 300 K", "program": "The DFT code and BoltzTraP2 26.3.1", "known_error": "We have no test on magnets, whose masses depend strongly on the functional and the U."}, "notes": ["A carrier's mass is the harmonic mean over directions.", "The distance to the next band is the least at one k-point, among the states within 0.1 eV of the edge.", "A density-of-states mass is that of one band with both spins which would hold as many carriers.", "Spin–orbit coupling on its heavy atoms can change the masses markedly.", "The moments are held in their order, which a real crystal may have lost at 300 K. Another order, even of nearly the same energy, can halve or double a heavy mass.", "These masses can depend strongly on the U, and with the same U two codes differed by a quarter in one of our tests. Real carriers in such a crystal may hop as small polarons, which are left out.", "Coordinates of k are in the reciprocal axes of the conventional cell.", "The remaining notes are on the crystal's structure and ground state.", "With spin–orbit coupling a gap in r²SCAN+U is usually too narrow, so it needn't be nearer the real one than the gap without.", "The magnetic orders were compared without spin–orbit coupling, which is strong on Os, and can change which is lowest.", "r²SCAN+U can choose the wrong magnetic order, or give one to a crystal that really has none."], "caution": "Some of these results are doubtful; see the notes after them.", "values": {"electron_mass_mₑ": 2.2, "electron_masses_by_direction_mₑ": {"in the ab plane": 2.2, "along c": 2.1}, "electron_density_of_states_mass_mₑ": 4.9, "effective_density_of_conduction_states_at_300_K_per_cm3": 2.8e+20, "conduction_bottom_at": "zone-boundary point k = (0, 0.5, 1)", "distance_to_the_next_conduction_band_of_its_spin_eV": 0.0, "distance_to_the_conduction_bottom_of_the_other_spin_eV": 1.11, "hole_mass_mₑ": 2.1, "hole_masses_by_direction_mₑ": {"in the ab plane": 2.1, "along c": 2.2}, "hole_density_of_states_mass_mₑ": 4.3, "effective_density_of_valence_states_at_300_K_per_cm3": 2.2e+20, "valence_top_at": "zone-boundary point k = (0, 0.5, 1)", "distance_to_the_next_valence_band_of_its_spin_eV": 0.01, "distance_to_the_valence_top_of_the_other_spin_eV": 0.74}, "structure": {"cell": {"a": 5.535, "c": 13.459}, "sites": [["Sr", "6c", 0, 0, 0.2499], ["Cr", "3a", 0, 0, 0], ["Os", "3b", 0, 0, 0.5], ["O", "18f", 0.001, 0.4666, 0.2498]], "relaxed_in": "r²SCAN+U (U = 1 eV on Cr)", "starting_structure": "a calculated one from the Materials Project"}, "ground_state": {"method": "r²SCAN+U", "program": "dft", "energy_above_hull_meV_per_atom": 0, "magnetic_order": "ferrimagnetic"}, "notes_on_the_results": {"notes": ["The gap of these bands, 1.03 eV, is well under HSE06's, 2.23, but HSE06 can overstate the gaps of such compounds, so either may be the nearer.", "The remaining notes are on the crystal's structure and ground state.", "The crystal has moments on Os, which has no U, and in our tests on such compounds the gap in r²SCAN+U was typically a third of HSE06's."]}, "run_times": {"this_property": ["r²SCAN+U single point with band energies, 5 runs (10 atoms, 7×7×7 k-mesh, spin-polarised): from 15 s (bands at 74 k-points) to 28 s (bands at 293 k-points) on 16 vCPUs (AMD EPYC), summing to 1.8 min.", "BoltzTraP2, band interpolation and Boltzmann transport (10 atoms, 5 bands, 600 irreducible k-points): 9 s on 4 vCPUs (Intel Xeon).", "Together these used 29 vCPU-minutes."]}}